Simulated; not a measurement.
{"formula": "Ta6Co16Si7", "space_group": "Fm-3m", "property": "magnetic ground state among collinear orders", "method": {"name": "r²SCAN", "program": "dft", "known_error": "On metals of V to Ni other than oxides and halides in our tests, it told rightly whether a magnet has a net moment or is an antiferromagnet in 82 of 96, made strong magnets' net moments 14% too large on average, and gave moments to 13 of 22 that have no magnetic order. Its competing phases and elements may have used one too. Put on one zero, their energies agreed within 0.13 meV per atom in nine of ten, but about one magnetic run in fifty ended in another state."}, "notes": ["The moments are spins alone, and a site's is that within a sphere whose radius is about 0.4 of its atom's shortest bond.", "A label such as Co1 counts that element's sites, in the structure's order.", "The values with spin–orbit coupling rest on a further run, with no atom moved and the spins started along c. All the others leave it out.", "r²SCAN can give a metal moments that are too large, or that the real one lacks, and can choose the wrong order."], "caution": "Some of these results are doubtful; see the notes after them.", "values": {"magnetic_order": "antiferromagnetic", "kind_of_order_is_decided_in_this_method": false, "net_moment_μB_per_formula_unit": 0.0, "site_moments_μB": {"Co1": [0.87, -0.87], "Co2": [1.11, -1.11]}, "with_spin_orbit": {"sizes_of_spin_moments_μB": {"Co": {"from": 0.86, "to": 1.1}}}, "without_it_on_the_same_k_points": {"sizes_of_spin_moments_μB": {"Co": {"from": 0.87, "to": 1.11}}}, "list_of_orders": [{"order": "spins opposed in none of the Co1–Co2 pairs at 2.49 Å and 2/3 of the Co1–Co1 pairs at 2.63 Å", "energy_meV_per_magnetic_atom": -2.0}, {"order": "the ground state's order (spins opposed in none of the Co1–Co2 pairs at 2.49 Å and all of the Co1–Co1 pairs at 2.63 Å)", "energy_meV_per_magnetic_atom": -1.4}, {"order": "spins opposed in none of the Co1–Co2 pairs at 2.49 Å and 1/3 of the Co1–Co1 pairs at 2.63 Å (0.7 μB on Co)", "energy_meV_per_magnetic_atom": -0.5}, {"order": "parallel spins (0.4 to 0.7 μB on Co)", "energy_meV_per_magnetic_atom": 0}]}, "structure": {"cell": {"a": 11.122}, "sites": [["Ta", "24e", 0.2968, 0, 0], ["Co", "32f", 0.1183, 0.1183, 0.1183], ["Co", "32f", 0.3295, 0.3295, 0.3295], ["Si", "4a", 0, 0, 0], ["Si", "24d", 0, 0.25, 0.25]], "relaxed_in": "r²SCAN", "starting_structure": "a calculated one from the Materials Project"}, "ground_state": {"method": "r²SCAN", "program": "dft", "energy_above_hull_meV_per_atom": 0}, "notes_on_the_results": {"notes": ["By their coarse meshes of k-points, the list's energies can be several meV off.", "The magnetic order is undecided, since the lowest states are too close to rank with confidence. One of them has a net moment of 3.2 μB per formula unit, and the values are for another. Spins are parallel out to 2.50 Å, and opposed in all of the Co1–Co1 pairs at 2.63 Å and in none at 3.72 Å.", "This is the lowest state found from 67 collinear starts. The list's distances and energies, per Co, are from rougher runs with fewer k-points, on the structure relaxed from parallel spins. With the two compared states relaxed and with the full k-points, this state lies 9.3 meV per Co below parallel spins. The order that is lowest in the list has no final run to set against this one, so the pattern of the opposed spins is in doubt. The list leaves out further states, from +0.9 up."]}}